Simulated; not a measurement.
{"formula": "Ag3SF", "space_group": "P2_1/c", "property": "Bader charges", "method": {"name": "r²SCAN, with Bader's analysis of the density", "program": "our DFT code", "known_error": "In our tests on over 100 crystals, our DFT code's and VASP's mean charges of an element differed by 0.01 e in the median, and by about 0.3 e at most, in perchlorates, where our DFT code's match a calculation with all the electrons."}, "notes": ["Sites are numbered by element in the order of the structure's list, and are given only where an element's atoms differ by 0.05 e or more.", "A Bader charge is not an oxidation state: in a salt it's usually smaller, and in an alloy it also counts how the atoms share the space.", "Our own script averages the atoms' charges, and gives any maximum of the density on a bond between two like atoms of a non-metal or metalloid to those atoms.", "The remaining notes are on the crystal's structure and ground state.", "r²SCAN puts Cu's and Ag's filled d levels too high, so such a compound's gap is typically 0.6 to 1.1 eV too narrow, and can close."], "values": {"mean_charges_e": {"Ag": 0.48, "S": -0.66, "F": -0.77}, "charges_of_unlike_sites_e": {"Ag1": 0.48, "Ag2": 0.51, "Ag3": 0.44}, "mean_basin_volumes_Å3": {"Ag": 18.0, "S": 19.8, "F": 12.5}}, "structure": {"cell": {"a": 6.659, "b": 6.384, "c": 9.204, "beta": 117.82}, "sites": [["Ag", "4e", 0.0272, 0.1049, 0.2517], ["Ag", "4e", 0.3019, 0.1903, 0.0632], ["Ag", "4e", 0.3685, 0.6224, 0.0403], ["S", "4e", 0.3024, 0.1127, 0.7952], ["F", "4e", 0.151, 0.6523, 0.5854]], "relaxed_in": "r²SCAN", "starting_structure": "a calculated one from the Alexandria database"}, "ground_state": {"method": "r²SCAN", "program": "our DFT code", "energy_above_hull_meV_per_atom": 7, "magnetic_order": "none"}, "run_times": {"this_property": ["Our DFT code, r²SCAN single point with Bader charges (20 atoms, 120 k-points): 32 s on 16 vCPUs (Intel Xeon)."]}}